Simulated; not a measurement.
{"material": "amorphous SiO₂/largely crystalline HfO₂ with an oxide layer of 75% Ge and 25% Po", "family": "dipole layers between amorphous silica and largely crystalline hafnia", "design": {"dopant": "Po", "codopant": "Ge", "share": 75}, "added_cations_1e14_per_cm2": {"Ge": 5.44, "Po": 1.81}, "method": "Learned potentials made this structure. NEP89 quenched the two films, and PET-MAD relaxed them, and then, with every mass set to 25 u, melted the middle of the stack at 5000 K, held it at 3200 K for 4.5 ps, cooled it to 1400 K in 9 ps and then to 100 K, and relaxed it. r²SCAN at 500 eV (PAW, Γ point, dipole correction) then relaxed it for up to 12 steps, towards 0.12 eV/Å. Atoms tagged 0 stayed where the potentials put them, and those tagged 2 moved as one body. The undoped stacks' and crystalline oxides' values were calculated beforehand in the DFT code, with the same PAW files. A threshold shift is the vacuum step of a blank, which is the same stack with a layer of HfO₂, less this stack's.", "check_against_measurements": "This method missed its check: for six elements, differences between mean shifts were 0.32 V off, where 0.25 was allowed and predicting no change gives 0.44. That supports a large change's direction, and not its size. The other quantities are unchecked. No measured shift was compared for Ge. No measured shift was compared for Po.", "limits": "There is no silicon channel, gate metal or fixed charge, and the layer was put at the interface by hand. The potentials have no explicit long-range electrostatics. PET-MAD's energies favour large dipoles more than r²SCAN's do, so it probably exaggerates differences between layers. The slab's free faces can set its gap. The melt's height is fixed by an assumed volume for each oxide, which the added thickness mostly repeats.", "note": "This is one small glass. Its step scatters from glass to glass by 0.6 to 1.2 V, depending on the layer, so only the mean of many is a prediction. A state's shares are as the DFT code divides it among the atoms, and another division would give other shares.", "zero_of_the_shifts": "The blank only adds HfO₂ to HfO₂, which should shift nothing, yet its vacuum step lies 0.26 ± 0.05 V from that of the stack with no layer, for an unknown cause. So the zero of these shifts is unsure by about that much, and those from the blank were mostly more negative than the measured ones.", "threshold_shift_of_all_cells_V": {"mean": -0.609, "standard_error": 0.074, "cells": 126, "mean_from_the_stack_with_no_layer": -0.348}, "r2SCAN": {"vacuum_step_hafnia_less_silica_eV": -2.472, "slab_gap_eV": 1.798, "highest_filled_state_shares": {"O": 0.95, "Si": 0.05, "Hf": 0.0, "Ge": 0.0, "Po": 0.0}, "lowest_empty_state_shares": {"O": 0.47, "Si": 0.0, "Hf": 0.03, "Ge": 0.07, "Po": 0.42}, "threshold_shift_V": 1.12, "largest_force_left_eV_per_angstrom": 0.105, "dopants": {"Ge": {"effective_coordination_number": 4.28, "oxygen_bond_angstrom": 1.787, "share_of_its_oxygens_on_Si": 0.14, "share_of_its_oxygens_on_Hf": 0.68}, "Po": {"effective_coordination_number": 2.99, "oxygen_bond_angstrom": 2.041, "share_of_its_oxygens_on_Si": 0.0, "share_of_its_oxygens_on_Hf": 0.71}}, "Si_O_Si_bridges": 47, "oxygens_on_one_Si": 3, "O_O_bonds": 0}, "structure_from_the_learned_potentials": {"cell_angstrom": [10.5, 10.5, 29.0], "elements": "O O O O Si O O Si O Si O Si O O O O O Si Si O O Si Si Si O Si O O O Si O O O Si Si O O O Si O Si O O Si O Si O O Si O O O O O Si O O O O O O Si O Si Si O O O Si O O Si O O Hf O O O O O Hf O Hf Hf O O O Hf Hf O Hf Hf O O Hf Hf O O O O O O O O O Hf O O Hf Hf O O O O O O O Hf O O O Hf Hf Hf O Hf Hf O O O Hf O O O Hf O O O Hf O Hf O Hf O Ge O Ge O O O O Po O O Ge O O O Ge O O Ge Po O O Ge O O", "tags": "111010101100111010101010011111110101000001110000000000011001110011110001112212122212112122222111111122121221212212112121112111222212211221112122111111111111111111111111", "positions_angstrom": [[2.956, 6.241, 11.614], [7.695, 8.2, 9.774], [9.796, 2.179, 12.079], [5.884, 2.443, 5.504], [0.751, 1.695, 11.522], [0.564, 1.267, 5.418], [7.13, 2.753, 11.655], [8.22, 1.629, 8.304], [8.9, 5.989, 9.13], [3.781, 5.483, 10.458], [4.979, 0.571, 7.269], [3.121, 4.092, 7.686], [4.021, 2.499, 16.244], [1.056, 8.046, 12.151], [0.972, 0.154, 11.965], [8.508, 2.124, 5.264], [9.245, 9.303, 11.693], [9.2, 8.319, 5.881], [1.33, 7.984, 9.017], [8.0, 7.351, 5.275], [5.815, 0.966, 9.889], [5.835, 0.018, 8.522], [8.204, 8.086, 11.324], [1.862, 1.843, 8.781], [3.276, 1.653, 5.635], [4.341, 7.786, 9.063], [8.519, 1.827, 9.832], [3.127, 5.007, 9.036], [0.526, 5.407, 11.699], [1.529, 6.48, 12.323], [9.209, 4.241, 10.627], [2.867, 8.197, 9.566], [7.012, 6.582, 7.552], [9.883, 5.77, 10.479], [3.934, 6.487, 6.173], [0.671, 6.626, 9.581], [9.583, 1.3, 7.5], [5.411, 6.386, 5.479], [4.66, 1.943, 6.453], [0.157, 7.94, 5.232], [6.974, 6.236, 5.95], [0.535, 9.202, 9.772], [3.193, 1.954, 9.739], [8.677, 2.844, 11.066], [1.915, 0.639, 7.689], [9.534, 1.0, 5.897], [1.792, 3.168, 7.818], [2.84, 7.321, 5.314], [8.152, 7.243, 8.512], [7.395, 0.229, 8.116], [2.162, 9.77, 5.428], [4.149, 7.168, 7.615], [7.429, 4.682, 5.632], [3.195, 5.057, 6.398], [1.643, 8.293, 5.811], [4.624, 1.764, 12.012], [4.909, 6.601, 10.041], [9.048, 9.944, 5.63], [7.467, 2.858, 7.546], [8.985, 6.724, 11.536], [4.208, 4.06, 11.102], [6.1, 1.47, 11.403], [4.41, 3.12, 7.542], [1.981, 0.748, 6.044], [3.494, 2.61, 11.212], [0.686, 1.777, 9.886], [5.311, 9.068, 8.941], [2.062, 2.558, 12.013], [7.337, 3.072, 5.938], [9.196, 7.953, 7.484], [1.437, 8.235, 7.408], [0.354, 9.278, 11.379], [5.394, 0.437, 17.789], [0.411, 5.672, 19.959], [2.202, 0.362, 23.34], [0.449, 6.76, 23.765], [6.655, 4.129, 15.586], [2.205, 9.608, 21.756], [7.447, 8.504, 20.04], [5.702, 9.616, 21.753], [9.201, 0.363, 23.338], [5.702, 7.089, 21.954], [9.258, 9.757, 19.711], [5.702, 0.366, 23.337], [7.348, 5.714, 19.842], [3.984, 4.218, 18.052], [5.702, 1.839, 21.947], [4.837, 4.5, 16.215], [7.453, 8.202, 22.236], [7.452, 4.32, 23.71], [5.701, 5.615, 23.342], [0.453, 2.948, 22.238], [3.953, 4.319, 23.713], [0.364, 3.192, 20.11], [9.134, 4.62, 19.685], [2.279, 4.444, 19.607], [6.787, 0.355, 12.333], [2.057, 5.852, 18.165], [5.691, 9.737, 14.776], [2.202, 8.3, 18.195], [0.452, 4.318, 23.71], [9.202, 7.084, 21.944], [0.495, 8.503, 20.129], [7.455, 6.762, 23.764], [3.946, 5.813, 19.96], [7.453, 2.952, 22.236], [2.202, 7.081, 21.95], [7.638, 0.514, 19.287], [3.951, 8.2, 22.24], [3.974, 1.989, 18.24], [7.452, 9.57, 23.712], [0.45, 9.568, 23.707], [9.472, 3.455, 15.19], [2.202, 1.831, 21.949], [5.929, 8.566, 17.918], [3.885, 0.511, 19.789], [3.95, 6.761, 23.768], [5.597, 4.54, 19.575], [9.203, 1.834, 21.949], [9.353, 8.541, 18.202], [3.992, 3.132, 20.148], [7.496, 7.161, 18.36], [3.951, 2.952, 22.238], [6.661, 9.922, 16.466], [4.058, 8.474, 19.92], [2.26, 9.793, 19.516], [2.201, 5.612, 23.342], [5.701, 4.367, 21.755], [3.951, 1.511, 23.764], [3.953, 9.569, 23.714], [0.433, 7.083, 18.497], [7.451, 1.513, 23.762], [9.199, 9.612, 21.754], [0.412, 0.517, 19.552], [5.596, 9.827, 19.545], [9.203, 4.361, 21.752], [0.452, 1.509, 23.768], [2.523, 0.352, 17.581], [3.801, 6.934, 18.287], [1.852, 1.505, 14.906], [9.202, 5.614, 23.336], [7.6, 1.311, 16.726], [0.453, 8.197, 22.236], [2.204, 4.36, 21.757], [7.531, 2.11, 18.456], [7.438, 3.165, 20.106], [0.323, 2.088, 18.62], [1.655, 6.383, 13.942], [9.163, 5.977, 18.122], [0.654, 9.562, 15.539], [7.063, 8.18, 12.525], [7.834, 2.604, 14.869], [6.002, 2.976, 18.153], [3.787, 4.186, 14.465], [2.66, 3.037, 15.163], [3.587, 6.327, 16.178], [7.848, 8.059, 16.319], [5.761, 5.986, 17.863], [1.902, 5.938, 15.596], [1.542, 4.229, 15.866], [8.247, 9.958, 14.666], [6.91, 9.615, 13.499], [9.628, 8.256, 15.164], [9.152, 2.955, 18.336], [1.961, 2.765, 18.354], [1.319, 0.519, 16.276], [0.541, 6.914, 16.322], [10.468, 1.265, 17.071]]}, "structure_after_r2SCAN": {"cell_angstrom": [10.5, 10.5, 29.0], "elements": "O O O O Si O O Si O Si O Si O O O O O Si Si O O Si Si Si O Si O O O Si O O O Si Si O O O Si O Si O O Si O Si O O Si O O O O O Si O O O O O O Si O Si Si O O O Si O O Si O O Hf O O O O O Hf O Hf Hf O O O Hf Hf O Hf Hf O O Hf Hf O O O O O O O O O Hf O O Hf Hf O O O O O O O Hf O O O Hf Hf Hf O Hf Hf O O O Hf O O O Hf O O O Hf O Hf O Hf O Ge O Ge O O O O Po O O Ge O O O Ge O O Ge Po O O Ge O O", "tags": "111010101100111010101010011111110101000001110000000000011001110011110001112212122212112122222111111122121221212212112121112111222212211221112122111111111111111111111111", "positions_angstrom": [[2.976, 6.221, 11.59], [7.697, 8.205, 9.744], [9.795, 2.162, 12.084], [5.884, 2.443, 5.504], [0.74, 1.659, 11.515], [0.564, 1.267, 5.418], [7.138, 2.693, 11.707], [8.22, 1.629, 8.304], [8.882, 5.973, 9.116], [3.808, 5.46, 10.44], [4.979, 0.571, 7.269], [3.121, 4.092, 7.686], [3.837, 2.072, 15.947], [1.025, 7.99, 12.118], [0.94, 0.113, 11.936], [8.508, 2.124, 5.264], [9.218, 9.24, 11.709], [9.2, 8.319, 5.881], [1.325, 7.97, 9.002], [8.0, 7.351, 5.275], [5.809, 0.963, 9.892], [5.835, 0.018, 8.522], [8.199, 8.029, 11.27], [1.862, 1.843, 8.781], [3.276, 1.653, 5.635], [4.337, 7.783, 9.062], [8.508, 1.803, 9.84], [3.126, 4.994, 9.04], [0.543, 5.326, 11.61], [1.522, 6.425, 12.228], [9.162, 4.22, 10.618], [2.858, 8.181, 9.573], [7.012, 6.582, 7.552], [9.883, 5.731, 10.43], [3.934, 6.487, 6.173], [0.668, 6.605, 9.551], [9.583, 1.3, 7.5], [5.411, 6.386, 5.479], [4.66, 1.943, 6.453], [0.157, 7.94, 5.232], [6.974, 6.236, 5.95], [0.499, 9.171, 9.757], [3.178, 1.951, 9.761], [8.666, 2.819, 11.068], [1.915, 0.639, 7.689], [9.534, 1.0, 5.897], [1.792, 3.168, 7.818], [2.84, 7.321, 5.314], [8.152, 7.243, 8.512], [7.395, 0.229, 8.116], [2.162, 9.77, 5.428], [4.149, 7.168, 7.615], [7.429, 4.682, 5.632], [3.195, 5.057, 6.398], [1.643, 8.293, 5.811], [4.617, 1.722, 12.021], [4.923, 6.592, 10.029], [9.048, 9.944, 5.63], [7.467, 2.858, 7.546], [9.012, 6.688, 11.521], [4.213, 4.036, 11.106], [6.09, 1.43, 11.408], [4.41, 3.12, 7.542], [1.981, 0.748, 6.044], [3.497, 2.59, 11.232], [0.685, 1.786, 9.89], [5.304, 9.072, 8.954], [2.064, 2.493, 12.06], [7.337, 3.072, 5.938], [9.196, 7.953, 7.484], [1.437, 8.235, 7.408], [0.325, 9.237, 11.359], [5.262, -0.002, 17.539], [0.256, 5.181, 19.698], [2.038, -0.155, 23.058], [0.286, 6.244, 23.482], [6.494, 3.704, 15.3], [2.042, 9.092, 21.473], [7.302, 8.001, 19.775], [5.539, 9.099, 21.47], [9.037, -0.154, 23.056], [5.539, 6.572, 21.671], [9.087, 9.267, 19.438], [5.538, -0.151, 23.054], [7.181, 5.217, 19.558], [3.82, 3.766, 17.778], [5.538, 1.322, 21.664], [4.677, 4.068, 15.933], [7.29, 7.686, 21.954], [7.289, 3.804, 23.427], [5.538, 5.098, 23.059], [0.29, 2.431, 21.956], [3.79, 3.803, 23.43], [0.216, 2.694, 19.835], [8.981, 4.138, 19.415], [2.116, 3.956, 19.325], [6.775, 0.307, 12.345], [1.882, 5.374, 17.883], [5.568, 9.449, 14.614], [2.034, 7.827, 17.926], [0.288, 3.801, 23.427], [9.039, 6.567, 21.661], [0.319, 8.023, 19.853], [7.292, 6.246, 23.481], [3.768, 5.322, 19.702], [7.289, 2.436, 21.953], [2.038, 6.564, 21.668], [7.481, 0.03, 19.0], [3.787, 7.684, 21.958], [3.814, 1.517, 17.929], [7.289, 9.054, 23.429], [0.287, 9.051, 23.424], [9.315, 3.377, 15.151], [2.039, 1.314, 21.666], [5.847, 8.137, 17.646], [3.708, 0.02, 19.5], [3.786, 6.244, 23.486], [5.424, 4.059, 19.305], [9.04, 1.318, 21.666], [9.184, 8.075, 17.922], [3.83, 2.637, 19.86], [7.336, 6.672, 18.077], [3.788, 2.435, 21.955], [6.606, 9.52, 16.257], [3.912, 7.984, 19.625], [2.088, 9.324, 19.222], [2.038, 5.095, 23.059], [5.538, 3.85, 21.472], [3.788, 0.994, 23.482], [3.79, 9.053, 23.431], [0.258, 6.604, 18.242], [7.287, 0.996, 23.479], [9.036, 9.095, 21.471], [0.238, 0.036, 19.225], [5.431, 9.352, 19.274], [9.039, 3.844, 21.47], [0.288, 0.993, 23.485], [2.365, -0.118, 17.274], [3.633, 6.455, 18.037], [1.693, 1.085, 14.604], [9.038, 5.097, 23.053], [7.48, 0.931, 16.479], [0.289, 7.681, 21.953], [2.041, 3.843, 21.474], [7.363, 1.651, 18.197], [7.266, 2.664, 19.832], [0.162, 1.619, 18.318], [1.568, 6.271, 13.843], [9.006, 5.497, 17.875], [0.481, 9.099, 15.31], [6.969, 8.051, 12.358], [7.839, 2.332, 14.696], [5.834, 2.527, 17.876], [3.68, 3.773, 14.162], [2.527, 2.619, 14.806], [3.439, 5.896, 15.953], [7.758, 7.564, 16.011], [5.582, 5.543, 17.603], [1.75, 5.542, 15.395], [1.424, 3.818, 15.523], [8.168, 9.593, 14.533], [6.806, 9.44, 13.367], [9.501, 7.789, 14.873], [8.997, 2.487, 18.093], [1.803, 2.297, 18.064], [1.169, 0.082, 15.966], [0.327, 6.448, 16.099], [10.322, 0.855, 16.744]]}, "run_times": ["melt and quench of 2 cells with the learned potential PET-MAD, 64 runs (168 atoms): 3,401 to 5,595 s each on 4 vCPUs (AMD EPYC, Intel Xeon).", "r²SCAN relaxation, 128 runs (168 atoms): 415 to 2,333 s each on 16 vCPUs (AMD EPYC, Intel Xeon).", "HSE06 single point, 4 runs (168 atoms): 967 to 1,011 s each on 16 vCPUs (AMD EPYC)."]}